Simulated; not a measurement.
{"formula": "SrPd2SnSb", "space_group": "P4/nmm", "property": "Bader charges", "method": {"name": "r²SCAN, with Bader's analysis of the density", "program": "our DFT code", "known_error": "In our tests on over 100 crystals, our DFT code's and VASP's mean charges of an element differed by 0.01 e in the median, and by about 0.3 e at most, in perchlorates, where our DFT code's match a calculation with all the electrons."}, "notes": ["Sites are numbered by element in the order of the structure's list, and are given only where an element's atoms differ by 0.05 e or more.", "A Bader charge is not an oxidation state: in a salt it's usually smaller, and in an alloy it also counts how the atoms share the space.", "Our own script averages the atoms' charges, and gives any maximum of the density on a bond between two like atoms of a non-metal or metalloid to those atoms.", "Electrons between the atoms, as in an electride, count as an atom's unless the density has a maximum there.", "The values leave out spin–orbit coupling."], "values": {"mean_charges_e": {"Sr": 1.43, "Pd": -0.75, "Sn": 0.19, "Sb": -0.12}, "charges_of_unlike_sites_e": {"Pd1": -0.55, "Pd2": -0.95}, "mean_basin_volumes_Å3": {"Sr": 19.4, "Pd": 23.0, "Sn": 24.0, "Sb": 26.3}}, "structure": {"origin_choice": 2, "cell": {"a": 4.593, "c": 10.965}, "sites": [["Sr", "2c", 0.25, 0.25, 0.2416], ["Pd", "2a", 0.75, 0.25, 0], ["Pd", "2c", 0.25, 0.25, 0.6313], ["Sn", "2b", 0.75, 0.25, 0.5], ["Sb", "2c", 0.25, 0.25, 0.8726]], "relaxed_in": "r²SCAN", "starting_structure": "a calculated one from the Open Quantum Materials Database"}, "ground_state": {"method": "r²SCAN", "program": "our DFT code", "energy_above_hull_meV_per_atom": 0, "magnetic_order": "none"}, "notes_on_the_results": {"notes": ["The remaining notes are on the crystal's structure and ground state.", "The crystal's relaxation began in space group P2_1/m with 10 atoms in the primitive cell, and ended within 0.03 Å of the higher symmetry of space group P4/nmm."]}, "run_times": {"this_property": ["Our DFT code, r²SCAN single point with Bader charges (10 atoms, 384 k-points): 17 s on 16 vCPUs (AMD EPYC)."]}}